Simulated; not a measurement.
{"formula": "BiSn2S4", "space_group": "R-3m", "property": "orbital make-up of the electronic states", "method": {"name": "r²SCAN+rVV10, with Löwdin's projections of the states", "program": "our DFT code", "known_error": "In our tests on 61 crystals, our DFT code and VASP agreed within 0.05 eV on a centre and 1 point on a share nine times in ten, but another choice of orbitals often changes a share by 10 to 60% of itself, and typically moves a centre by 0.1 eV, or by 0.3 for an early metal's d and 0.7 for a metal's p."}, "notes": ["Our DFT code projects the states on free atoms' orbitals, made orthogonal by Löwdin's method, and our own script averages over energy, so counts and shares are approximate.", "A shell's centre is the mean energy of the middle 80% of its filled states, over all its element's atoms, and its marks are the means around their 10% and 90% points. Its count includes its share of the bonds, so a formally empty shell has one too.", "Energies are from the Fermi level, and states are counted down to −17 eV. A shell may have gaps between its marks, so its centre is a mean and needn't be a level. Weight in a distant band can pull a mark far out, and the centre too.", "Densities of states are of both spins, and are converged to about 5%, except beside narrow peaks and in dips. Those at the Fermi level are averaged over about 0.1 eV, so beside a steep edge they take in its tail.", "The rest of the states lies in shells that aren't named, such as most elements' outer s, or in no orbital, as between the atoms.", "These states are calculated without spin–orbit coupling, which would split Bi 6p and Sn 5p."], "values": {"filled_shells": {"Bi 6s": {"electrons_per_atom": 2.0, "centre_eV": -10.75, "lower_mark_eV": -14.5, "upper_mark_eV": -3.6}, "Bi 6p": {"electrons_per_atom": 2.3, "centre_eV": null, "lower_mark_eV": null, "upper_mark_eV": -1.4}, "Sn 5s": {"electrons_per_atom": 1.7, "centre_eV": -5.94, "lower_mark_eV": -10.5, "upper_mark_eV": -0.4}, "Sn 5p": {"electrons_per_atom": 1.8, "centre_eV": null, "lower_mark_eV": null, "upper_mark_eV": -1.7}, "S 3p": {"electrons_per_atom": 4.6, "centre_eV": -3.33, "lower_mark_eV": -6.3, "upper_mark_eV": -1.3}}, "states_at_the_fermi_level_per_eV_per_atom": 0.6, "mean_states_per_eV_per_atom_in_ranges_from_the_fermi_level": {"−1.5 to 0 eV": 0.31, "−0.3 to 0 eV": 0.64, "0 to 0.3 eV": 0.39, "0 to 1.5 eV": 0.14}, "shares_at_the_fermi_level_percent": {"S 3p": 56, "Sn 5s": 26, "Sn 5p": 7, "Bi 6p": 6, "Bi 6s": 1, "the rest": 4}, "states_at_the_fermi_level_per_eV_per_atom_of_its_element": {"Bi 6s": 0.06, "Bi 6p": 0.23, "Sn 5s": 0.54, "Sn 5p": 0.14, "S 3p": 0.59}}, "structure": {"cell": {"a": 3.945, "c": 38.347}, "sites": [["Bi", "3a", 0, 0, 0], ["Sn", "6c", 0, 0, 0.2368], ["S", "6c", 0, 0, 0.1309], ["S", "6c", 0, 0, 0.3769]], "relaxed_in": "r²SCAN+rVV10", "starting_structure": "a calculated one from the Alexandria database"}, "ground_state": {"method": "r²SCAN+rVV10", "program": "our DFT code", "energy_above_hull_meV_per_atom": 112, "magnetic_order": "none"}, "notes_on_the_results": {"notes": ["Part of Bi 6p lies far down, among the s bands, which pull its lower mark down to −12.8 eV, and can pull its centre too, which comes out at −4.99 eV, so neither is given as a value.", "Part of Sn 5p lies far down, among the s bands, which pull its lower mark down to −13.4 eV, and can pull its centre too, which comes out at −5.16 eV, so neither is given as a value.", "Within 1.5 eV of the Fermi level the density of states, per eV and atom and averaged over about 0.1 eV, is highest (0.66) at −0.15 eV. It stays above half of that from −0.38 to +0.18 eV. Within 1.5 eV of the Fermi level it is lowest (0.002) at +0.80 eV."]}, "run_times": {"this_property": ["Our DFT code, r²SCAN+rVV10 single point with density of states (7 atoms, 10×10×10 k-mesh, 19×19×19 k-mesh for the density of states): 30 s on 16 vCPUs (AMD EPYC)."]}}